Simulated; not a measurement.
{"formula": "MgSe", "space_group": "Fm-3m", "property": "point defect", "of": {"defect": "Br on Se's site"}, "method": {"name": "HSE06 supercell at one k-point, with the atoms held where r²SCAN left them after a search in PBEsol, and corrected for its size", "program": "VASP 6.6.1, with our DFT code for the band gap and the permittivities, and pydefect 0.10.1 for the correction", "known_error": "Twenty donors' levels were 0.13 eV from measured ones on average, but the eight deeper than 0.1 eV were 0.3 off and the worst 1.2."}, "notes": ["Charges from +1 to −1 were calculated, in a supercell of 54 atoms whose images lie 11.6 Å apart. There, at one mean-value k-point, away from Γ, VASP relaxed seven defect structures with PBEsol, and then, with r²SCAN, the best at each charge that the defect held. A relaxation stops, often at its first step in the second functional, once it is predicted to gain under 4 meV more in the first or 8 meV in the second, and that gain is counted. One that runs out of steps may have up to 50 meV left. The size correction (after Kumagai and Oba) uses a static permittivity of 17.2.", "Only the nearest neighbours are listed, so longer bonds may be left out.", "The remaining notes are on the crystal's structure and ground state.", "A real form can lie above another if it is made at high pressure or temperature. DFT can also misrank two forms, as r²SCAN puts rutile above anatase, and hcp Co above bcc.", "The gap in r²SCAN is typically 20 to 30% too narrow, by our tests."], "caution": "Some of these results are doubtful; see the notes after them.", "structure": {"cell": {"a": 5.473}, "sites": [["Mg", "4a", 0, 0, 0], ["Se", "4b", 0.5, 0.5, 0.5]], "relaxed_in": "r²SCAN", "starting_structure": "a measured one from the Crystallography Open Database"}, "values": {"host_band_gap_eV": 2.66, "stable_charges": [1, 0], "further_charges_may_be_stable": true, "transition_levels": [{"charges": "+1/0", "above_valence_band_eV": 2.64, "below_conduction_band_eV": 0.01, "kind": "shallow donor"}]}, "ground_state": {"method": "r²SCAN", "program": "our DFT code", "energy_above_hull_meV_per_atom": 11, "magnetic_order": "none"}, "notes_on_the_results": {"notes": ["VASP then ran HSE06 on two of the defect's structures and on the perfect cell, with the atoms held. Those are the states that were stable in r²SCAN or might become so, and the hybrid hasn't tested any other charge. The valence-band top is the perfect cell's highest level, moved by r²SCAN's step from its k-point to the true top, and the gap of 2.7 eV is HSE06's by our DFT code.", "As the Fermi level rises through the gap, the defect's charge goes from +1 to 0. (+1/0) is shallow: no deeper state of its electron was found, and a hydrogen-like model with a calculated band mass of 0.3 free-electron masses binds it by roughly 0.014 eV. No negative state was found to be stable in the gap.", "Counting from the valence-band top, the study from r²SCAN's energies, in the same gap, has (+1/0) shallow, about 0.014 eV from the conduction-band bottom by a hydrogen-like model.", "At a charge of +1, it has 6 Mg at 2.89 Å, where Se had 6 Mg at 2.74 Å.", "In HSE06 some of the charge is in a band at a charge of 0, so that state is left out.", "At a charge of −1 the extra electrons spread widely from each of the search's usual starting structures that settled in PBEsol, whose conduction band lies too low. So three distorted starting structures were relaxed again at a k-point where that band lies 0.22 eV higher. None gave a settled structure with those electrons localised in the gap. A DX centre isn't ruled out.", "These further numbers aren't settled. A state at a charge of 0 isn't counted, since some of the charge is in a band. If it is counted, then by HSE06's own states, at +1 and 0, (+1/0) lies 0.48 eV inside the conduction band. The energy of so spread an electron depends on the cell. At its one k-point, the perfect crystal's lowest empty level lies 0.73 eV above the conduction-band bottom, and the electron gains up to 0.12 eV by exchange with itself.", "A shallow level's depth isn't the hybrid's own, since the model takes its mass and permittivity from the study in r²SCAN. HSE06 often makes so wide a gap too narrow, by a few tenths of an eV or, in the widest, by over 2 eV, so levels may lie further from one edge or both than is given, and one just inside the true gap may be missed.", "The remaining notes are on the crystal's structure and ground state.", "The crystal lies 11 meV per atom above another structure of this formula, one from the Materials Project in space group P6_3mc."]}, "run_times": {"this_property": ["Our DFT code, r²SCAN single point (2 atoms, 6×6×6 k-mesh): 4 s on 4 vCPUs (AMD EPYC).", "Our DFT code, HSE06 single point with band energies (2 atoms, 6×6×6 k-mesh, bands at 1 k-point): 6 s on 16 vCPUs (AMD EPYC).", "Our DFT code, r²SCAN single point with band energies (2 atoms, 432 k-points, bands at 4 k-points): 6 s on 4 vCPUs (AMD EPYC).", "Our DFT code, r²SCAN DFPT Γ-point phonons, permittivity and Born charges with their ground state (2 atoms, 6×6×6 k-mesh, further k-points of its own for the field's response): 9 s on 4 vCPUs (Intel Xeon).", "pydefect, finite-size charge corrections, 7 runs: 2 to 4 s each on 4 vCPUs (AMD EPYC), summing to 21 s.", "Its runs, timed or not, include those on the perfect crystal, and the semilocal search for the defect's structures."]}}